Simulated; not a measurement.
{"molecule": "Al(C5Me5)", "what": "The cross section and rate for the ionisation of (pentamethylcyclopentadienyl)aluminium by electrons, with its polarisability, in the gas", "formula": "C10H15Al", "ligands": {"C5Me5": "pentamethylcyclopentadienyl"}, "about": "Each species is calculated as one molecule in vacuum, in its lowest form found. Molecules are chosen to fill series, and some have never been made.", "series": ["The ions of M(C5Me5), in the gas", "The ions of AlX, in the gas", "The ions of Al(C5Me5)Meₙ, in the gas"], "method": {"structure": "The lowest form found of the neutral, a singlet, from starts that the learned potential OrbMol-v2 proposed. It was relaxed in ωB97X-D3(BJ), in PySCF.", "cross_section": "The binary-encounter-Bethe (BEB) model of Kim and Rudd (Phys. Rev. A 50, 3954), a formula with no fitted constant, on the binding and kinetic energies of Hartree–Fock orbitals from PySCF 2.15.1. Those are in def2-TZVP. The level with the largest share (96%) of the orbital that ωB97X-D3(BJ)'s ion lacks is moved to ωB97M-V's vertical ionisation energy, as is any that lies above that, and the others keep Hartree–Fock's energies, which are often too deep. The rates depend strongly on those levels, so they're rougher than the peak. It's the total over all the ions that a collision gives, but leaves out excitation followed by autoionisation. Orbitals of like energies are listed together. Atoms beyond Ne have that basis uncontracted, and SBKJC core potentials, after Huo and Kim (Chem. Phys. Lett. 319, 576). Ionisation from those cores is left out.", "on_G₀W₀'s_levels": "The same sum, on ωB97X-D3(BJ)'s orbitals in that basis, with their binding energies from PySCF's G₀W₀ (density-fitted, by analytic continuation), and with no level moved. Each estimates a band of the photoelectron spectrum, without spin–orbit coupling, though beyond about 20 eV a real band often breaks up into satellites. Levels that DFT puts deeper than 40 eV only keep DFT's energies, and are marked so. A level's make-up is Löwdin's, in the free atoms' orbitals.", "dipole_and_polarisability": "ωB97M-V without its VV10 term, in PySCF, with all electrons in x2c-TZVPPall and diffuse functions. The polarisability is the electronic part alone, from the dipole in small static fields."}, "checks_against_measurements": ["On 13 measured peak cross sections of main-group molecules (etchants, CO2 and halides of Si, Ga, Ge and Sn), BEB on Hartree–Fock's levels is off by a mean of 1.54 Å² (20.6%), and it misses the limits that were set beforehand (20% in values, 50% in their differences, and 85% of those with the right sign). Its mean signed error is -9.8%, and its largest is 3.71 Å². Its differences between related molecules are 38% off, and 10 of the 11 that are clearly not zero have the right sign. On those 13, BEB on G₀W₀'s levels is off by 22.7%, and misses the limits too. On 7 more (alcohols, oxides of nitrogen and C2H2), which are too few to judge, the two are off by 12.5% and 20.6%, or 16.1% and 19.5% with a rough value for SiMe4.", "The rates, and the cross sections away from the peak, aren't checked.", "On 240 measured photoelectron bands up to 20 eV, of 50 small closed-shell molecules with no metal (matched in order), G₀W₀ is off by a mean of 0.24 eV (1.6%) and at most 1.0 eV, which passes the limit of 3% that was set beforehand. On 58 measured first bands of closed shells, many with heavy atoms, G₀W₀ is off by a mean of 0.15 eV (1.3%) and at most 0.5 eV, which passes the limit of 3% that was set beforehand. Radicals' aren't checked.", "On 16 measured polarisabilities (of hydrides, halides, three metallocenes and OsO4), ωB97M-V is off by a mean of 0.31 Å³ (3.6%), which passes the limit of 6% that was set beforehand, as do its trends. It had no case like this one, so this counts as unchecked."], "vertical_ionisation_energy_eV": {"ωB97M-V": 7.44, "PBE0-D3(BJ)": 7.23, "r²SCAN-D4": 7.11, "B2GP-PLYP-D3(BJ)": 7.31}, "Hartree–Fock_orbitals_[binding_eV,kinetic_eV,electrons]": [[7.2, 10.0, 2, "moved to the ionisation energy"], [8.5, 29.2, 4], [13.0, 38.3, 4], [13.7, 25.3, 2], [14.1, 38.6, 4], [14.3, 29.1, 2], [15.0, 27.3, 8], [15.8, 24.6, 4], [16.1, 30.3, 4], [17.1, 29.3, 2], [17.4, 23.8, 2], [19.1, 34.5, 4], [23.1, 40.2, 4], [26.3, 35.5, 6], [28.6, 37.4, 4], [32.5, 36.7, 2], [305.7, 435.9, 20]], "BEB_cross_section_Å²": {"8 eV": 0.277, "10 eV": 1.89, "12 eV": 3.5, "15 eV": 5.83, "20 eV": 11.5, "30 eV": 19.6, "50 eV": 26.0, "70 eV": 27.0, "100 eV": 25.9, "200 eV": 20.1, "500 eV": 11.6, "1000 eV": 7.01}, "its_peak": {"eV": 69, "Å²": 27.0}, "BEB_rate_coefficient_for_Maxwellian_electrons_m³_per_s": {"kT = 2 eV": {"value": 1.9e-15, "with_the_methods'_highest_and_lowest_ionisation_energies": [1.9e-15, 2.2e-15]}, "kT = 3 eV": {"value": 1e-14, "with_the_methods'_highest_and_lowest_ionisation_energies": [1e-14, 1.1e-14]}, "kT = 5 eV": {"value": 4.9e-14, "with_the_methods'_highest_and_lowest_ionisation_energies": [4.9e-14, 5.2e-14]}, "kT = 10 eV": {"value": 2.1e-13, "with_the_methods'_highest_and_lowest_ionisation_energies": [2.1e-13, 2.2e-13]}}, "on_G₀W₀'s_levels": {"G₀W₀_levels_[binding_eV,kinetic_eV,electrons,make-up]": [[7.5, 11.2, 2, "69% Al 3s, 20% Al 3p"], [8.3, 30.9, 4, "80% C 2p"], [11.8, 39.0, 4, "81% C 2p"], [12.7, 26.0, 2, "60% C 2p, 29% H 1s"], [12.7, 39.7, 4, "87% C 2p"], [13.4, 29.8, 2, "60% C 2p, 38% H 1s"], [14.0, 27.8, 8, "62% C 2p, 35% H 1s"], [14.7, 25.0, 4, "65% C 2p, 30% H 1s"], [14.8, 31.6, 4, "65% C 2p, 25% H 1s"], [15.4, 31.5, 2, "75% C 2p"], [15.5, 22.4, 2, "78% C 2p"], [17.0, 34.3, 4, "71% C 2p"], [20.1, 41.2, 4, "42% C 2s, 34% C 2p"], [22.8, 33.9, 2, "40% C 2s, 32% C 2p"], [23.0, 37.6, 4, "53% C 2s, 28% H 1s"], [24.4, 37.9, 4, "59% C 2s, 23% C 2p"], [27.1, 37.1, 2, "67% C 2s, 23% C 2p"], [279.7, 435.4, 20, "99% C 1s", "DFT's"]], "BEB_cross_section_Å²": {"8 eV": 0.227, "10 eV": 1.89, "12 eV": 3.51, "15 eV": 6.73, "20 eV": 13.6, "30 eV": 22.8, "50 eV": 29.6, "70 eV": 30.5, "100 eV": 29.1, "200 eV": 22.4, "500 eV": 12.8, "1000 eV": 7.72}, "its_peak": {"eV": 66, "Å²": 30.6}, "BEB_rate_coefficient_for_Maxwellian_electrons_m³_per_s": {"kT = 2 eV": 2e-15, "kT = 3 eV": 1.1e-14, "kT = 5 eV": 5.6e-14, "kT = 10 eV": 2.4e-13}, "agreement": "Its first level, at 7.50 eV, is 1% above ωB97M-V's vertical ionisation energy. Its peak is 13% above that on Hartree–Fock's levels, and its rate at kT = 3 eV is 10% above theirs."}, "in_ωB97M-V": {"dipole_moment_D": 1.8, "mean_polarisability_Å³": 23.0}, "atoms_in_ωB97X-D3(BJ)_Å": "Al 0.000 0.000 0.000; C -3.189 -0.424 0.973; C -1.935 0.385 1.163; C -0.898 0.117 2.104; C -0.866 -1.024 3.083; C 0.085 1.144 1.982; C 1.335 1.274 2.808; C -0.347 2.048 0.967; C 0.369 3.298 0.535; C -1.595 1.579 0.460; C -2.425 2.247 -0.601; H -3.555 -0.366 -0.062; H -3.024 -1.486 1.208; H -3.995 -0.060 1.632; H -1.352 -0.743 4.032; H -1.392 -1.907 2.692; H 0.165 -1.328 3.316; H 1.145 1.869 3.718; H 1.712 0.291 3.128; H 2.140 1.772 2.249; H 0.168 3.536 -0.519; H 0.047 4.164 1.138; H 1.458 3.201 0.651; H -1.800 2.800 -1.316; H -3.132 2.966 -0.152; H -3.016 1.516 -1.173", "run_times": ["ωB97X-D3(BJ) relaxations of a neutral species, with its vibrations, and its single points in four functionals and with spin–orbit coupling, and its ions at that structure, its Hartree–Fock orbitals and its dipole in small fields, in PySCF (26 atoms): 1,276 s on 16 vCPUs (AMD EPYC).", "ωB97X-D3(BJ) single points of a neutral and its cation, with the neutral's Hartree–Fock orbitals and G0W0 levels, in PySCF (26 atoms): 398 s on 16 vCPUs (AMD EPYC)."]}